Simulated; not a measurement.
{"formula": "PbSe2", "space_group": "C2/m", "property": "refractive index and optical absorption", "method": {"name": "r²SCAN+rVV10 by independent particles, moved to HSE06's gap, without excitons, local fields, phonons or spin–orbit coupling", "program": "dft", "known_error": "In our tests on 54 crystals with direct gaps over 1.2 eV, it missed the refractive index measured below the gap by 3% on average, while Abbe numbers were about a quarter too high, and absorption near the edge was often only half the measured."}, "notes": ["Local fields, which are strong in a molecule or a molecular ion, would lower the index most along its bonds, and can halve the birefringence. If p, d or f levels of Pb form a band edge, spin–orbit coupling mixes them, which can brighten a weak or forbidden transition, though not one that parity forbids, and can shrink the spread between polarisations.", "The onsets share the error of HSE06's gap. In our tests on 56 compounds of Tl, Pb or Bi, HSE06 without spin–orbit coupling missed the measured gap by 0.5 eV on average, and was usually too wide.", "Coordinates of k are in the reciprocal axes of the conventional cell.", "The remaining notes are on the crystal's structure and ground state.", "With spin–orbit coupling a gap in r²SCAN+rVV10 is usually too narrow, so it needn't be nearer the real one than the gap without."], "caution": "Some of these results are doubtful; see the notes after them.", "structure": {"cell": {"a": 10.171, "b": 4.447, "c": 8.493, "beta": 110.53}, "sites": [["Pb", "4i", 0.2, 0, 0.2301], ["Se", "4i", 0.1231, 0, 0.5349], ["Se", "4i", 0.4898, 0, 0.1355]], "relaxed_in": "r²SCAN+rVV10", "starting_structure": "a calculated one from the Alexandria database"}, "values": {"refractive_index_at_long_wavelengths": 3.26, "electronic_permittivity": 10.7, "refractive_index_at_589_nm": 3.68, "refractive_index_at_589_nm_by_polarisation": {"along b": 3.31, "along c": 3.55, "perpendicular to the bc plane": 4.15}, "birefringence_at_long_wavelengths": 0.46, "birefringence_at_589_nm": 0.838, "abbe_number": null, "onset_of_direct_absorption_at_1_per_μm_eV": 1.15, "onset_above_band_gap_eV": 0.1, "onset_of_direct_absorption_at_10_per_μm_eV": 2.0, "direct_absorption_at_589_nm_per_μm": 11, "efficiency_of_an_ideal_solar_cell_0.5_μm_thick_by_direct_absorption_percent": 29.2}, "ground_state": {"method": "r²SCAN+rVV10", "program": "dft", "energy_above_hull_meV_per_atom": 98, "magnetic_order": "none"}, "notes_on_the_results": {"notes": ["Every transition is moved up by 0.42 eV, which makes the least direct gap 1.12 eV, as in HSE06. The band gap in HSE06 is 1.04 eV, and without phonons nothing is absorbed between the two.", "The transition across r²SCAN+rVV10's least direct gap, at a point near k = (0.95, 0, −0.63), is weak: its Kane energy 2|p|²/m is 0.83 eV, as a mean over polarisations. The first transition at that point whose mean Kane energy is 1 eV or more lies 1.46 eV higher.", "Some polarisation reaches 1 per μm at 1.12 eV, and at 1.24 eV all of them do, a spread of 0.12 eV. The first polarisation lies along b and the last at 7° from c, 90° apart.", "Up to 8 eV, the mean ε₂, smoothed by 0.1 eV, has a peak of 14 at 4.9 eV.", "Light of 589 nm lies above the direct gap, so the index there is the real part of a complex one, which we haven't tested and which can change fast with the wavelength. The mean index rises by 0.2391 from 656 to 486 nm, for an Abbe number of 11.2, which doesn't count, since the crystal absorbs at or near those wavelengths.", "Sunlight (AM1.5G) offers 46.0 mA/cm² above the band gap of 1.04 eV, of which a film 500 nm thick on a mirror, with no reflection at its front, absorbs 42.3 by direct transitions. With only the radiative loss of a perfect absorber with that gap, a film's efficiency would be 29.2%.", "Spin–orbit coupling, which is left out, narrows the least direct gap by 0.21 eV, and may move the onsets by as much.", "The remaining notes are on the crystal's structure and ground state.", "Another structure of this formula, one from the Materials Project in space group I4/mcm, lies 68 meV per atom below the crystal.", "Spin–orbit coupling narrows the gap in r²SCAN+rVV10 little, if at all. In our tests on such compounds of Pb, Bi or Po, that gap was typically 20 to 30% narrower than HSE06's, which may itself be too wide."]}, "run_times": {"this_property": ["HSE06 single point with band energies (6 atoms, 100 k-points, bands at 7 k-points): 22 s on 16 vCPUs (AMD EPYC).", "r²SCAN+rVV10 single point with independent-particle optics (6 atoms, 192 k-points, 79 bands, k·p interpolation between the k-points): 57 s on 4 vCPUs (AMD EPYC).", "r²SCAN+rVV10 single point with independent-particle optics (6 atoms, 192 k-points, 1 k-point for the optics, 11 empty bands): 29 s on 4 vCPUs (AMD EPYC).", "Together these used 12 vCPU-minutes."]}}